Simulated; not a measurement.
{"series": "A molecule breaks one of a surface atom's bonds (the etchant: HCl; the proton's relay: none; the atom's end groups: (CF₃); the atom's bonds to the solid: 3; the kind of bond: an end group's)", "what_changes": "the surface and its site", "about": "These values are gathered from the members' own records, and the series may have further members that aren't given here. A pair of members is compared in the methods that have both. The methods disagree on it if two put it in opposite orders, each by more than any stated margin, and it's otherwise too close to tell if one is within that margin. Signs are counted likewise. A percentage is null where the mean size is within the margin. Agreement between methods doesn't show that they're right.", "quantities": [{"quantity": "the barrier from the lowest earlier minimum on the surface to the saddle, in eV", "methods_and_checks": ["Plane-wave PAW DFT on slabs in VASP 6.6.1, with no zero-point terms. A learned potential proposed the structures, r²SCAN+rVV10 converged them, and any other method is a single point on those. Where 17 saddles from the same search were set against experiments, mostly for small molecules on silicon and metals, r²SCAN+rVV10's energy from the gas was off by 0.38 eV on average (70% of their mean size), and too low in 16. Against seven measured activation energies of eliminations from silanes, halodisilanes and germanes in the gas, r²SCAN+rVV10 with zero-point terms was off by 0.18 eV on average (8%), and missed our mark on the changes between like reactions (0.28 eV off, or about 100% of their mean size). On those molecules ωB97M-V (7%) and CCSD(T) (5%) met our marks. The highest step of one atom's removal didn't predict the measured activation energies of eight whole etches of Si and SiO₂, and missed our mark. Three of those, all by halogens or their atoms, had a stage for which no path to a stable product was found, and the other five were off by 0.8 eV on average (about 80%). These checks, and any counts of repeated searches, are from calculations in our DFT code, another code. The quickest 26 of 28 steps that were searched afresh in both codes had the same sort of outcome, though in one a search found only a part of the path. Their r²SCAN+rVV10 barriers and other energies differed by a mean 0.018 eV (under 2%), and by at most 0.05 eV but for two reaction energies (0.13 and 0.28 eV), whose searches probably found different products. The other 2 weren't compared. RPBE has no dispersion term, so can put a state that dispersion binds, as it does a large adsorbed molecule, far too high. The methods' agreement is therefore also counted without it. A value “on a cluster” is a hybrid's on the slab, corrected to the named method on a cluster that is cut from it, and so isn't independent of that hybrid's."], "members": [{"member": "α-cristobalite SiO₂(101) with 4.9 single silanols per nm²; site 1; (*O)₃Si(CF₃); bond to CF₃", "r²SCAN+rVV10": 2.63, "CCSD(T) on a cluster": 3.08, "HSE06-D3(BJ)": 2.79, "rev-vdW-DF2": 2.62, "RPBE": 2.81, "ωB97M-V on a cluster": 2.94}, {"member": "β-Si₃N₄(0001) with 6.0 NH₂ and 6.0 NH per nm²; site 1; (*N)₂(*NH)Si(CF₃); bond to CF₃", "note": "Its own record lists a doubt. In its adsorbed complex a proton is shared or has passed to a base.", "r²SCAN+rVV10": 2.99, "CCSD(T) on a cluster": 3.32, "HSE06-D3(BJ)": 3.15, "rev-vdW-DF2": 2.82, "RPBE": 2.69, "ωB97M-V on a cluster": 3.24}], "agreement": {"margin": 0.03, "all methods but CCSD(T) on a cluster and RPBE and ωB97M-V on a cluster": {"on_each_member's_sign": {"agree": 2, "disagree": 0}, "on_each_pair's_order": {"agree": 1, "disagree": 0}}, "all methods": {"on_each_member's_sign": {"agree": 2, "disagree": 0}, "on_each_pair's_order": {"agree": 0, "disagree": 1}}, "HSE06-D3(BJ) against r²SCAN+rVV10": {"on_each_member's_sign": {"agree": 2, "disagree": 0}, "on_each_pair's_order": {"agree": 1, "disagree": 0}, "mean_difference": 0.16, "mean_absolute_difference_as_percent_of_the_mean_size": 5.7, "mean_absolute_difference_in_changes_between_members_as_percent_of_their_mean_size": 0.0}, "rev-vdW-DF2 against r²SCAN+rVV10": {"on_each_member's_sign": {"agree": 2, "disagree": 0}, "on_each_pair's_order": {"agree": 1, "disagree": 0}, "mean_difference": -0.09, "mean_absolute_difference_as_percent_of_the_mean_size": 3.2, "mean_absolute_difference_in_changes_between_members_as_percent_of_their_mean_size": 44.4}, "CCSD(T) on a cluster against r²SCAN+rVV10": {"on_each_member's_sign": {"agree": 2, "disagree": 0}, "on_each_pair's_order": {"agree": 1, "disagree": 0}, "mean_difference": 0.39, "mean_absolute_difference_as_percent_of_the_mean_size": 13.9, "mean_absolute_difference_in_changes_between_members_as_percent_of_their_mean_size": 33.3}, "RPBE against r²SCAN+rVV10": {"on_each_member's_sign": {"agree": 2, "disagree": 0}, "on_each_pair's_order": {"agree": 0, "disagree": 1}, "mean_difference": -0.06, "mean_absolute_difference_as_percent_of_the_mean_size": 8.5, "mean_absolute_difference_in_changes_between_members_as_percent_of_their_mean_size": 133.3}, "ωB97M-V on a cluster against r²SCAN+rVV10": {"on_each_member's_sign": {"agree": 2, "disagree": 0}, "on_each_pair's_order": {"agree": 1, "disagree": 0}, "mean_difference": 0.28, "mean_absolute_difference_as_percent_of_the_mean_size": 10.0, "mean_absolute_difference_in_changes_between_members_as_percent_of_their_mean_size": 16.7}}}, {"quantity": "the largest rise on the whole way from the reactants to the products, any desorption included, in eV", "methods_and_checks": ["Plane-wave PAW DFT on slabs in VASP 6.6.1, with no zero-point terms. A learned potential proposed the structures, r²SCAN+rVV10 converged them, and any other method is a single point on those. Where 17 saddles from the same search were set against experiments, mostly for small molecules on silicon and metals, r²SCAN+rVV10's energy from the gas was off by 0.38 eV on average (70% of their mean size), and too low in 16. Against seven measured activation energies of eliminations from silanes, halodisilanes and germanes in the gas, r²SCAN+rVV10 with zero-point terms was off by 0.18 eV on average (8%), and missed our mark on the changes between like reactions (0.28 eV off, or about 100% of their mean size). On those molecules ωB97M-V (7%) and CCSD(T) (5%) met our marks. The highest step of one atom's removal didn't predict the measured activation energies of eight whole etches of Si and SiO₂, and missed our mark. Three of those, all by halogens or their atoms, had a stage for which no path to a stable product was found, and the other five were off by 0.8 eV on average (about 80%). These checks, and any counts of repeated searches, are from calculations in our DFT code, another code. The quickest 26 of 28 steps that were searched afresh in both codes had the same sort of outcome, though in one a search found only a part of the path. Their r²SCAN+rVV10 barriers and other energies differed by a mean 0.018 eV (under 2%), and by at most 0.05 eV but for two reaction energies (0.13 and 0.28 eV), whose searches probably found different products. The other 2 weren't compared. RPBE has no dispersion term, so can put a state that dispersion binds, as it does a large adsorbed molecule, far too high. The methods' agreement is therefore also counted without it. A value “on a cluster” is a hybrid's on the slab, corrected to the named method on a cluster that is cut from it, and so isn't independent of that hybrid's."], "members": [{"member": "α-cristobalite SiO₂(101) with 4.9 single silanols per nm²; site 1; (*O)₃Si(CF₃); bond to CF₃", "r²SCAN+rVV10": 2.63, "CCSD(T) on a cluster": 3.08, "HSE06-D3(BJ)": 2.79, "rev-vdW-DF2": 2.62, "RPBE": 2.81, "ωB97M-V on a cluster": 2.94}, {"member": "β-Si₃N₄(0001) with 6.0 NH₂ and 6.0 NH per nm²; site 1; (*N)₂(*NH)Si(CF₃); bond to CF₃", "note": "Its own record lists a doubt. In its adsorbed complex a proton is shared or has passed to a base.", "r²SCAN+rVV10": 2.99, "CCSD(T) on a cluster": 3.32, "HSE06-D3(BJ)": 3.15, "rev-vdW-DF2": 2.82, "RPBE": 2.69, "ωB97M-V on a cluster": 3.24}], "agreement": {"margin": 0.03, "all methods but CCSD(T) on a cluster and RPBE and ωB97M-V on a cluster": {"on_each_member's_sign": {"agree": 2, "disagree": 0}, "on_each_pair's_order": {"agree": 1, "disagree": 0}}, "all methods": {"on_each_member's_sign": {"agree": 2, "disagree": 0}, "on_each_pair's_order": {"agree": 0, "disagree": 1}}, "HSE06-D3(BJ) against r²SCAN+rVV10": {"on_each_member's_sign": {"agree": 2, "disagree": 0}, "on_each_pair's_order": {"agree": 1, "disagree": 0}, "mean_difference": 0.16, "mean_absolute_difference_as_percent_of_the_mean_size": 5.7, "mean_absolute_difference_in_changes_between_members_as_percent_of_their_mean_size": 0.0}, "rev-vdW-DF2 against r²SCAN+rVV10": {"on_each_member's_sign": {"agree": 2, "disagree": 0}, "on_each_pair's_order": {"agree": 1, "disagree": 0}, "mean_difference": -0.09, "mean_absolute_difference_as_percent_of_the_mean_size": 3.2, "mean_absolute_difference_in_changes_between_members_as_percent_of_their_mean_size": 44.4}, "CCSD(T) on a cluster against r²SCAN+rVV10": {"on_each_member's_sign": {"agree": 2, "disagree": 0}, "on_each_pair's_order": {"agree": 1, "disagree": 0}, "mean_difference": 0.39, "mean_absolute_difference_as_percent_of_the_mean_size": 13.9, "mean_absolute_difference_in_changes_between_members_as_percent_of_their_mean_size": 33.3}, "RPBE against r²SCAN+rVV10": {"on_each_member's_sign": {"agree": 2, "disagree": 0}, "on_each_pair's_order": {"agree": 0, "disagree": 1}, "mean_difference": -0.06, "mean_absolute_difference_as_percent_of_the_mean_size": 8.5, "mean_absolute_difference_in_changes_between_members_as_percent_of_their_mean_size": 133.3}, "ωB97M-V on a cluster against r²SCAN+rVV10": {"on_each_member's_sign": {"agree": 2, "disagree": 0}, "on_each_pair's_order": {"agree": 1, "disagree": 0}, "mean_difference": 0.28, "mean_absolute_difference_as_percent_of_the_mean_size": 10.0, "mean_absolute_difference_in_changes_between_members_as_percent_of_their_mean_size": 16.7}}}, {"quantity": "the saddle's energy from the gas, in eV", "methods_and_checks": ["Plane-wave PAW DFT on slabs in VASP 6.6.1, with no zero-point terms. A learned potential proposed the structures, r²SCAN+rVV10 converged them, and any other method is a single point on those. Where 17 saddles from the same search were set against experiments, mostly for small molecules on silicon and metals, r²SCAN+rVV10's energy from the gas was off by 0.38 eV on average (70% of their mean size), and too low in 16. Against seven measured activation energies of eliminations from silanes, halodisilanes and germanes in the gas, r²SCAN+rVV10 with zero-point terms was off by 0.18 eV on average (8%), and missed our mark on the changes between like reactions (0.28 eV off, or about 100% of their mean size). On those molecules ωB97M-V (7%) and CCSD(T) (5%) met our marks. The highest step of one atom's removal didn't predict the measured activation energies of eight whole etches of Si and SiO₂, and missed our mark. Three of those, all by halogens or their atoms, had a stage for which no path to a stable product was found, and the other five were off by 0.8 eV on average (about 80%). These checks, and any counts of repeated searches, are from calculations in our DFT code, another code. The quickest 26 of 28 steps that were searched afresh in both codes had the same sort of outcome, though in one a search found only a part of the path. Their r²SCAN+rVV10 barriers and other energies differed by a mean 0.018 eV (under 2%), and by at most 0.05 eV but for two reaction energies (0.13 and 0.28 eV), whose searches probably found different products. The other 2 weren't compared. RPBE has no dispersion term, so can put a state that dispersion binds, as it does a large adsorbed molecule, far too high. The methods' agreement is therefore also counted without it. A value “on a cluster” is a hybrid's on the slab, corrected to the named method on a cluster that is cut from it, and so isn't independent of that hybrid's."], "members": [{"member": "α-cristobalite SiO₂(101) with 4.9 single silanols per nm²; site 1; (*O)₃Si(CF₃); bond to CF₃", "r²SCAN+rVV10": 2.21, "CCSD(T) on a cluster": 2.67, "HSE06-D3(BJ)": 2.39, "rev-vdW-DF2": 2.25, "RPBE": 2.74, "ωB97M-V on a cluster": 2.54}, {"member": "β-Si₃N₄(0001) with 6.0 NH₂ and 6.0 NH per nm²; site 1; (*N)₂(*NH)Si(CF₃); bond to CF₃", "note": "Its own record lists a doubt. In its adsorbed complex a proton is shared or has passed to a base.", "r²SCAN+rVV10": 1.89, "CCSD(T) on a cluster": 2.39, "HSE06-D3(BJ)": 2.06, "rev-vdW-DF2": 1.84, "RPBE": 2.25, "ωB97M-V on a cluster": 2.25}], "agreement": {"margin": 0.03, "all methods but CCSD(T) on a cluster and RPBE and ωB97M-V on a cluster": {"on_each_member's_sign": {"agree": 2, "disagree": 0}, "on_each_pair's_order": {"agree": 1, "disagree": 0}}, "all methods": {"on_each_member's_sign": {"agree": 2, "disagree": 0}, "on_each_pair's_order": {"agree": 1, "disagree": 0}}, "HSE06-D3(BJ) against r²SCAN+rVV10": {"on_each_member's_sign": {"agree": 2, "disagree": 0}, "on_each_pair's_order": {"agree": 1, "disagree": 0}, "mean_difference": 0.175, "mean_absolute_difference_as_percent_of_the_mean_size": 8.5, "mean_absolute_difference_in_changes_between_members_as_percent_of_their_mean_size": 3.1}, "rev-vdW-DF2 against r²SCAN+rVV10": {"on_each_member's_sign": {"agree": 2, "disagree": 0}, "on_each_pair's_order": {"agree": 1, "disagree": 0}, "mean_difference": -0.005, "mean_absolute_difference_as_percent_of_the_mean_size": 2.2, "mean_absolute_difference_in_changes_between_members_as_percent_of_their_mean_size": 28.1}, "CCSD(T) on a cluster against r²SCAN+rVV10": {"on_each_member's_sign": {"agree": 2, "disagree": 0}, "on_each_pair's_order": {"agree": 1, "disagree": 0}, "mean_difference": 0.48, "mean_absolute_difference_as_percent_of_the_mean_size": 23.4, "mean_absolute_difference_in_changes_between_members_as_percent_of_their_mean_size": 12.5}, "RPBE against r²SCAN+rVV10": {"on_each_member's_sign": {"agree": 2, "disagree": 0}, "on_each_pair's_order": {"agree": 1, "disagree": 0}, "mean_difference": 0.445, "mean_absolute_difference_as_percent_of_the_mean_size": 21.7, "mean_absolute_difference_in_changes_between_members_as_percent_of_their_mean_size": 53.1}, "ωB97M-V on a cluster against r²SCAN+rVV10": {"on_each_member's_sign": {"agree": 2, "disagree": 0}, "on_each_pair's_order": {"agree": 1, "disagree": 0}, "mean_difference": 0.345, "mean_absolute_difference_as_percent_of_the_mean_size": 16.8, "mean_absolute_difference_in_changes_between_members_as_percent_of_their_mean_size": 9.4}}}, {"quantity": "the adsorption energy, in eV", "methods_and_checks": ["Plane-wave PAW DFT on slabs in VASP 6.6.1, with no zero-point terms. A learned potential proposed the structures, r²SCAN+rVV10 converged them, and any other method is a single point on those. Where 17 saddles from the same search were set against experiments, mostly for small molecules on silicon and metals, r²SCAN+rVV10's energy from the gas was off by 0.38 eV on average (70% of their mean size), and too low in 16. Against seven measured activation energies of eliminations from silanes, halodisilanes and germanes in the gas, r²SCAN+rVV10 with zero-point terms was off by 0.18 eV on average (8%), and missed our mark on the changes between like reactions (0.28 eV off, or about 100% of their mean size). On those molecules ωB97M-V (7%) and CCSD(T) (5%) met our marks. The highest step of one atom's removal didn't predict the measured activation energies of eight whole etches of Si and SiO₂, and missed our mark. Three of those, all by halogens or their atoms, had a stage for which no path to a stable product was found, and the other five were off by 0.8 eV on average (about 80%). These checks, and any counts of repeated searches, are from calculations in our DFT code, another code. The quickest 26 of 28 steps that were searched afresh in both codes had the same sort of outcome, though in one a search found only a part of the path. Their r²SCAN+rVV10 barriers and other energies differed by a mean 0.018 eV (under 2%), and by at most 0.05 eV but for two reaction energies (0.13 and 0.28 eV), whose searches probably found different products. The other 2 weren't compared. RPBE has no dispersion term, so can put a state that dispersion binds, as it does a large adsorbed molecule, far too high. The methods' agreement is therefore also counted without it. A value “on a cluster” is a hybrid's on the slab, corrected to the named method on a cluster that is cut from it, and so isn't independent of that hybrid's."], "members": [{"member": "α-cristobalite SiO₂(101) with 4.9 single silanols per nm²; site 1; (*O)₃Si(CF₃); bond to CF₃", "r²SCAN+rVV10": -0.42, "CCSD(T) on a cluster": -0.4, "HSE06-D3(BJ)": -0.4, "rev-vdW-DF2": -0.37, "RPBE": -0.07, "ωB97M-V on a cluster": -0.4}, {"member": "β-Si₃N₄(0001) with 6.0 NH₂ and 6.0 NH per nm²; site 1; (*N)₂(*NH)Si(CF₃); bond to CF₃", "note": "Its own record lists a doubt. In its adsorbed complex a proton is shared or has passed to a base.", "r²SCAN+rVV10": -1.1, "CCSD(T) on a cluster": -0.93, "HSE06-D3(BJ)": -1.1, "rev-vdW-DF2": -0.99, "RPBE": -0.44, "ωB97M-V on a cluster": -0.99}], "agreement": {"margin": 0.03, "all methods but CCSD(T) on a cluster and RPBE and ωB97M-V on a cluster": {"on_each_member's_sign": {"agree": 2, "disagree": 0}, "on_each_pair's_order": {"agree": 1, "disagree": 0}}, "all methods": {"on_each_member's_sign": {"agree": 2, "disagree": 0}, "on_each_pair's_order": {"agree": 1, "disagree": 0}}, "HSE06-D3(BJ) against r²SCAN+rVV10": {"on_each_member's_sign": {"agree": 2, "disagree": 0}, "on_each_pair's_order": {"agree": 1, "disagree": 0}, "mean_difference": 0.01, "mean_absolute_difference_as_percent_of_the_mean_size": 1.3, "mean_absolute_difference_in_changes_between_members_as_percent_of_their_mean_size": 2.9}, "rev-vdW-DF2 against r²SCAN+rVV10": {"on_each_member's_sign": {"agree": 2, "disagree": 0}, "on_each_pair's_order": {"agree": 1, "disagree": 0}, "mean_difference": 0.08, "mean_absolute_difference_as_percent_of_the_mean_size": 10.5, "mean_absolute_difference_in_changes_between_members_as_percent_of_their_mean_size": 8.8}, "CCSD(T) on a cluster against r²SCAN+rVV10": {"on_each_member's_sign": {"agree": 2, "disagree": 0}, "on_each_pair's_order": {"agree": 1, "disagree": 0}, "mean_difference": 0.095, "mean_absolute_difference_as_percent_of_the_mean_size": 12.5, "mean_absolute_difference_in_changes_between_members_as_percent_of_their_mean_size": 22.1}, "RPBE against r²SCAN+rVV10": {"on_each_member's_sign": {"agree": 2, "disagree": 0}, "on_each_pair's_order": {"agree": 1, "disagree": 0}, "mean_difference": 0.505, "mean_absolute_difference_as_percent_of_the_mean_size": 66.4, "mean_absolute_difference_in_changes_between_members_as_percent_of_their_mean_size": 45.6}, "ωB97M-V on a cluster against r²SCAN+rVV10": {"on_each_member's_sign": {"agree": 2, "disagree": 0}, "on_each_pair's_order": {"agree": 1, "disagree": 0}, "mean_difference": 0.065, "mean_absolute_difference_as_percent_of_the_mean_size": 8.6, "mean_absolute_difference_in_changes_between_members_as_percent_of_their_mean_size": 13.2}}}, {"quantity": "the reaction energy, in eV", "methods_and_checks": ["Plane-wave PAW DFT on slabs in VASP 6.6.1, with no zero-point terms. A learned potential proposed the structures, r²SCAN+rVV10 converged them, and any other method is a single point on those. Where 17 saddles from the same search were set against experiments, mostly for small molecules on silicon and metals, r²SCAN+rVV10's energy from the gas was off by 0.38 eV on average (70% of their mean size), and too low in 16. Against seven measured activation energies of eliminations from silanes, halodisilanes and germanes in the gas, r²SCAN+rVV10 with zero-point terms was off by 0.18 eV on average (8%), and missed our mark on the changes between like reactions (0.28 eV off, or about 100% of their mean size). On those molecules ωB97M-V (7%) and CCSD(T) (5%) met our marks. The highest step of one atom's removal didn't predict the measured activation energies of eight whole etches of Si and SiO₂, and missed our mark. Three of those, all by halogens or their atoms, had a stage for which no path to a stable product was found, and the other five were off by 0.8 eV on average (about 80%). These checks, and any counts of repeated searches, are from calculations in our DFT code, another code. The quickest 26 of 28 steps that were searched afresh in both codes had the same sort of outcome, though in one a search found only a part of the path. Their r²SCAN+rVV10 barriers and other energies differed by a mean 0.018 eV (under 2%), and by at most 0.05 eV but for two reaction energies (0.13 and 0.28 eV), whose searches probably found different products. The other 2 weren't compared. RPBE has no dispersion term, so can put a state that dispersion binds, as it does a large adsorbed molecule, far too high. The methods' agreement is therefore also counted without it. A value “on a cluster” is a hybrid's on the slab, corrected to the named method on a cluster that is cut from it, and so isn't independent of that hybrid's."], "members": [{"member": "α-cristobalite SiO₂(101) with 4.9 single silanols per nm²; site 1; (*O)₃Si(CF₃); bond to CF₃", "r²SCAN+rVV10": -1.28, "CCSD(T) on a cluster": -1.37, "HSE06-D3(BJ)": -1.38, "rev-vdW-DF2": -1.23, "RPBE": -1.37, "ωB97M-V on a cluster": -1.33}, {"member": "β-Si₃N₄(0001) with 6.0 NH₂ and 6.0 NH per nm²; site 1; (*N)₂(*NH)Si(CF₃); bond to CF₃", "note": "Its own record lists a doubt. In its adsorbed complex a proton is shared or has passed to a base.", "r²SCAN+rVV10": -1.16, "CCSD(T) on a cluster": -1.32, "HSE06-D3(BJ)": -1.35, "rev-vdW-DF2": -1.15, "RPBE": -1.37, "ωB97M-V on a cluster": -1.28}], "agreement": {"margin": 0.03, "all methods but CCSD(T) on a cluster and RPBE and ωB97M-V on a cluster": {"on_each_member's_sign": {"agree": 2, "disagree": 0}, "on_each_pair's_order": {"agree": 0, "disagree": 0, "too_close_to_tell": 1}}, "all methods": {"on_each_member's_sign": {"agree": 2, "disagree": 0}, "on_each_pair's_order": {"agree": 0, "disagree": 0, "too_close_to_tell": 1}}, "HSE06-D3(BJ) against r²SCAN+rVV10": {"on_each_member's_sign": {"agree": 2, "disagree": 0}, "on_each_pair's_order": {"agree": 0, "disagree": 0, "too_close_to_tell": 1}, "mean_difference": -0.145, "mean_absolute_difference_as_percent_of_the_mean_size": 11.9, "mean_absolute_difference_in_changes_between_members_as_percent_of_their_mean_size": 75.0}, "rev-vdW-DF2 against r²SCAN+rVV10": {"on_each_member's_sign": {"agree": 2, "disagree": 0}, "on_each_pair's_order": {"agree": 1, "disagree": 0}, "mean_difference": 0.03, "mean_absolute_difference_as_percent_of_the_mean_size": 2.5, "mean_absolute_difference_in_changes_between_members_as_percent_of_their_mean_size": 33.3}, "CCSD(T) on a cluster against r²SCAN+rVV10": {"on_each_member's_sign": {"agree": 2, "disagree": 0}, "on_each_pair's_order": {"agree": 1, "disagree": 0}, "mean_difference": -0.125, "mean_absolute_difference_as_percent_of_the_mean_size": 10.2, "mean_absolute_difference_in_changes_between_members_as_percent_of_their_mean_size": 58.3}, "RPBE against r²SCAN+rVV10": {"on_each_member's_sign": {"agree": 2, "disagree": 0}, "on_each_pair's_order": {"agree": 0, "disagree": 0, "too_close_to_tell": 1}, "mean_difference": -0.15, "mean_absolute_difference_as_percent_of_the_mean_size": 12.3, "mean_absolute_difference_in_changes_between_members_as_percent_of_their_mean_size": 100.0}, "ωB97M-V on a cluster against r²SCAN+rVV10": {"on_each_member's_sign": {"agree": 2, "disagree": 0}, "on_each_pair's_order": {"agree": 1, "disagree": 0}, "mean_difference": -0.085, "mean_absolute_difference_as_percent_of_the_mean_size": 7.0, "mean_absolute_difference_in_changes_between_members_as_percent_of_their_mean_size": 58.3}}}]}